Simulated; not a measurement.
{"material": "amorphous SiO₂/largely crystalline HfO₂ with an oxide layer of 75% Sr and 25% Eu", "family": "dipole layers between amorphous silica and largely crystalline hafnia", "design": {"dopant": "Eu", "codopant": "Sr", "share": 75}, "added_cations_1e14_per_cm2": {"Eu": 1.81, "Sr": 5.44}, "method": "Learned potentials made this structure. NEP89 quenched the two films, and PET-MAD relaxed them, and then, with every mass set to 25 u, melted the middle of the stack at 5000 K, held it at 3200 K for 4.5 ps, cooled it to 1400 K in 9 ps and then to 100 K, and relaxed it. r²SCAN in VASP at 420 eV (PAW, Γ point, dipole correction) then relaxed it for up to 12 steps, towards 0.12 eV/Å. Atoms tagged 0 stayed where the potentials put them, and those tagged 2 moved as one body. A threshold shift is the vacuum step of a blank, which is the same stack with a layer of HfO₂, less this stack's. The learned potential is poor for open 4f shells, so it melted Y in place of Eu, and only the DFT relaxation tells the two apart. There Eu is trivalent, with its 4f electrons held in the core, so their levels are left out of the gap. Our DFT code has no PAW file of Eu, Gd or Yb with 4f in the core, so VASP calculated these cells. The undoped ones are our DFT code's.", "check_against_measurements": "This method missed its check: for six elements, differences between mean shifts were 0.32 V off, where 0.25 was allowed and predicting no change gives 0.44. That supports a large change's direction, and not its size. The other quantities are unchecked. No measured shift was compared for Eu. Measured with Sr alone, in other stacks: the most negative of five caps of unknown dose (Kirsch et al., Applied Physics Letters, 2008), whose shifts were 0.25 to 0.6 V in size (Sivasubramani et al., VLSI Symposium 2007).", "limits": "There is no silicon channel, gate metal or fixed charge, and the layer was put at the interface by hand. The potentials have no explicit long-range electrostatics. PET-MAD's energies favour large dipoles more than r²SCAN's do, so it probably exaggerates differences between layers. The slab's free faces can set its gap. The melt's height is fixed by an assumed volume for each oxide, which the added thickness mostly repeats.", "note": "This is one small glass. Its step scatters from glass to glass by 0.6 to 1.2 V, depending on the layer, so only the mean of many is a prediction. A state's shares are of its weight inside VASP's PAW spheres, and another division would give other shares.", "zero_of_the_shifts": "The blank only adds HfO₂ to HfO₂, which should shift nothing, yet its vacuum step lies 0.26 ± 0.05 V from that of the stack with no layer, for an unknown cause. So the zero of these shifts is unsure by about that much, and those from the blank were mostly more negative than the measured ones.", "threshold_shift_of_all_cells_V": {"mean": -1.008, "standard_error": 0.083, "cells": 128, "mean_from_the_stack_with_no_layer": -0.743}, "r2SCAN": {"vacuum_step_hafnia_less_silica_eV": 0.713, "slab_gap_eV": 3.52, "highest_filled_state_shares": {"O": 0.95, "Si": 0.0, "Hf": 0.03, "Sr": 0.01, "Eu": 0.01}, "lowest_empty_state_shares": {"O": 0.59, "Si": 0.35, "Hf": 0.0, "Sr": 0.05, "Eu": 0.01}, "threshold_shift_V": -2.109, "largest_force_left_eV_per_angstrom": 1.432, "dopants": {"Eu": {"effective_coordination_number": 5.13, "oxygen_bond_angstrom": 2.289, "share_of_its_oxygens_on_Si": 0.27, "share_of_its_oxygens_on_Hf": 0.82}, "Sr": {"effective_coordination_number": 4.83, "oxygen_bond_angstrom": 2.505, "share_of_its_oxygens_on_Si": 0.65, "share_of_its_oxygens_on_Hf": 0.5}}, "Si_O_Si_bridges": 42, "oxygens_on_one_Si": 12, "O_O_bonds": 0}, "structure_from_the_learned_potentials": {"cell_angstrom": [10.5, 10.5, 29.0], "elements": "O O Si O Si O O O O O Si Si O O O O O O O Si O O Si O O O O O Si O O O O Si O Si O Si O O Si O O O Si O O O Si O Si Si Si Si Si O O O O O O O O O Si Si Si Si O Si O Si O O O Hf O O O O O O O Hf Hf O O O O O Hf Hf O O O O O O Hf Hf O O Hf O Hf O O Hf Hf O Hf Hf O O Hf O Hf O O Hf O O O O O O Hf O Hf O O Hf O O O Hf O Hf Hf O O Hf Hf O O O O O Sr Sr Sr Sr O O Eu O O O Eu Sr Sr", "tags": "11101100100001111100010011001010101110101001101101000000001100000111111121221212111222211121221111211111122112211222122221212222112211121122211211111111111111111", "positions_angstrom": [[0.862, 7.416, 13.142], [9.302, 6.613, 11.848], [1.183, 0.654, 9.173], [2.556, 7.418, 8.658], [2.257, 4.654, 11.285], [8.474, 4.239, 12.248], [2.048, 0.667, 7.831], [3.734, 3.728, 5.897], [1.376, 9.659, 9.703], [0.396, 8.59, 7.613], [4.088, 7.032, 8.307], [5.14, 9.681, 6.778], [4.251, 5.845, 7.22], [2.151, 1.242, 13.09], [3.97, 0.602, 11.21], [9.866, 5.428, 14.061], [0.528, 7.411, 10.22], [0.747, 4.645, 11.952], [7.866, 5.01, 7.508], [4.957, 4.532, 6.582], [5.914, 10.472, 7.98], [8.126, 10.36, 9.504], [1.022, 4.642, 8.471], [4.654, 8.32, 7.517], [8.938, 2.335, 10.647], [5.873, 9.442, 10.163], [7.579, 8.41, 7.809], [7.849, 2.363, 8.247], [9.766, 5.168, 12.463], [9.134, 9.117, 5.736], [0.207, 10.21, 16.416], [1.551, 3.405, 7.559], [7.073, 4.126, 9.921], [1.189, 8.236, 8.961], [5.809, 9.944, 12.794], [10.461, 7.788, 11.733], [3.905, 8.407, 11.552], [7.139, 3.821, 8.327], [3.223, 5.85, 11.752], [9.204, 5.132, 5.365], [0.064, 6.86, 14.529], [6.347, 9.361, 5.703], [3.873, 10.435, 6.105], [2.017, 4.897, 9.676], [4.909, 9.685, 11.501], [7.524, 7.031, 5.622], [5.697, 6.685, 12.47], [10.267, 1.21, 8.641], [2.306, 0.413, 6.247], [1.694, 1.598, 10.36], [7.704, 5.474, 5.96], [7.001, 9.549, 8.803], [0.225, 5.644, 5.753], [2.143, 3.384, 6.017], [7.676, 8.526, 6.183], [5.615, 3.677, 7.798], [6.231, 4.824, 5.553], [2.024, 1.841, 5.514], [4.783, 6.667, 9.749], [10.094, 3.895, 8.969], [0.423, 7.21, 5.297], [0.58, 5.734, 7.346], [1.295, 9.807, 5.581], [1.266, 4.502, 5.188], [0.193, 8.676, 6.021], [4.495, 6.857, 11.422], [7.703, 3.285, 11.22], [9.349, 2.427, 9.085], [10.004, 9.275, 11.969], [8.758, 1.899, 15.368], [6.59, 2.274, 11.692], [2.686, 1.622, 11.675], [9.14, 6.834, 21.977], [2.398, 5.356, 18.005], [7.39, 9.587, 23.751], [5.643, 8.298, 23.371], [3.914, 0.197, 20.123], [2.144, 4.314, 21.788], [3.919, 8.18, 20.072], [3.894, 1.904, 23.81], [7.637, 2.924, 14.862], [5.974, 2.767, 18.05], [9.002, 0.627, 14.333], [9.146, 3.055, 23.375], [0.392, 0.47, 22.277], [5.648, 4.306, 21.791], [0.396, 1.904, 23.804], [3.911, 2.946, 19.614], [0.444, 0.238, 19.995], [7.354, 2.961, 20.087], [9.141, 8.299, 23.37], [9.145, 9.141, 19.74], [3.887, 9.588, 23.745], [7.391, 7.146, 23.798], [3.92, 2.278, 16.322], [2.3, 0.297, 18.088], [3.886, 5.456, 20.164], [7.397, 8.146, 19.72], [7.392, 5.715, 22.271], [7.477, 1.484, 18.632], [7.321, 0.187, 20.188], [0.397, 5.116, 20.022], [5.618, 9.343, 19.642], [1.547, 2.789, 18.284], [2.188, 9.402, 19.612], [3.889, 7.148, 23.797], [3.892, 4.344, 23.743], [2.223, 4.152, 19.597], [0.339, 1.112, 17.953], [0.388, 9.59, 23.742], [3.89, 5.717, 22.271], [7.279, 6.707, 18.076], [7.326, 5.492, 20.057], [7.396, 1.902, 23.812], [3.892, 0.47, 22.283], [0.394, 4.345, 23.739], [3.913, 6.826, 18.588], [5.646, 9.557, 21.793], [2.143, 6.837, 21.973], [5.646, 3.052, 23.378], [2.145, 1.584, 21.989], [5.63, 0.245, 18.118], [5.642, 6.831, 21.981], [0.362, 8.143, 19.725], [2.139, 9.56, 21.787], [9.144, 4.309, 21.788], [2.145, 3.056, 23.373], [5.645, 1.581, 21.996], [3.99, 1.514, 18.159], [7.85, 1.05, 16.522], [9.143, 1.585, 21.991], [7.394, 0.467, 22.284], [5.529, 5.402, 18.125], [9.354, 2.466, 18.697], [7.026, 9.128, 15.374], [2.141, 8.3, 23.367], [8.967, 5.414, 18.07], [5.678, 4.073, 19.663], [0.391, 5.719, 22.266], [7.396, 4.343, 23.746], [9.136, 9.56, 21.791], [9.003, 4.211, 19.657], [8.792, 9.564, 16.303], [0.392, 7.149, 23.793], [2.351, 7.998, 18.086], [8.944, 8.012, 17.647], [6.984, 6.314, 16.037], [0.949, 6.468, 15.791], [1.673, 3.766, 16.014], [8.097, 0.178, 11.908], [5.381, 1.762, 9.666], [5.812, 0.63, 15.026], [3.076, 3.249, 11.561], [9.406, 7.994, 14.798], [7.16, 7.374, 14.239], [8.999, 10.461, 18.267], [5.517, 7.956, 18.061], [10.186, 2.356, 16.052], [0.45, 6.741, 17.991], [0.74, 10.124, 14.009], [5.96, 4.091, 16.045]]}, "structure_after_r2SCAN": {"cell_angstrom": [10.5, 10.5, 29.0], "elements": "O O Si O Si O O O O O Si Si O O O O O O O Si O O Si O O O O O Si O O O O Si O Si O Si O O Si O O O Si O O O Si O Si Si Si Si Si O O O O O O O O O Si Si Si Si O Si O Si O O O Hf O O O O O O O Hf Hf O O O O O Hf Hf O O O O O O Hf Hf O O Hf O Hf O O Hf Hf O Hf Hf O O Hf O Hf O O Hf O O O O O O Hf O Hf O O Hf O O O Hf O Hf Hf O O Hf Hf O O O O O Sr Sr Sr Sr O O Eu O O O Eu Sr Sr", "tags": "11101100100001111100010011001010101110101001101101000000001100000111111121221212111222211121221111211111122112211222122221212222112211121122211211111111111111111", "positions_angstrom": [[0.979, 7.226, 12.838], [9.316, 6.44, 11.734], [1.153, 0.634, 9.16], [2.556, 7.418, 8.658], [2.312, 4.552, 11.197], [8.421, 4.189, 12.204], [2.048, 0.667, 7.831], [3.734, 3.728, 5.897], [1.393, 9.643, 9.707], [0.396, 8.59, 7.613], [4.088, 7.032, 8.307], [5.14, 9.681, 6.778], [4.251, 5.845, 7.22], [2.27, 1.258, 13.091], [3.885, 0.475, 11.039], [9.985, 5.237, 13.897], [0.46, 7.32, 10.074], [0.774, 4.435, 11.79], [7.866, 5.01, 7.508], [4.957, 4.532, 6.582], [5.914, 10.472, 7.98], [8.088, 10.393, 9.527], [1.022, 4.642, 8.471], [4.654, 8.32, 7.517], [8.916, 2.296, 10.645], [5.852, 9.293, 10.084], [7.579, 8.41, 7.809], [7.849, 2.363, 8.247], [9.808, 4.98, 12.323], [9.134, 9.117, 5.736], [0.309, 9.753, 16.128], [1.551, 3.405, 7.559], [7.061, 4.103, 9.916], [1.189, 8.236, 8.961], [5.72, 9.949, 12.688], [10.428, 7.654, 11.594], [3.908, 8.298, 11.529], [7.139, 3.821, 8.327], [3.269, 5.719, 11.731], [9.204, 5.132, 5.365], [0.307, 6.629, 14.267], [6.347, 9.361, 5.703], [3.873, 10.435, 6.105], [2.084, 4.891, 9.611], [4.879, 9.603, 11.396], [7.524, 7.031, 5.622], [5.772, 6.538, 12.293], [10.243, 1.178, 8.607], [2.306, 0.413, 6.247], [1.591, 1.558, 10.392], [7.704, 5.474, 5.96], [7.001, 9.549, 8.803], [0.225, 5.644, 5.753], [2.143, 3.384, 6.017], [7.676, 8.526, 6.183], [5.615, 3.677, 7.798], [6.231, 4.824, 5.553], [2.024, 1.841, 5.514], [4.781, 6.598, 9.708], [10.108, 3.865, 8.976], [0.423, 7.21, 5.297], [0.58, 5.734, 7.346], [1.295, 9.807, 5.581], [1.266, 4.502, 5.188], [0.193, 8.676, 6.021], [4.509, 6.754, 11.361], [7.653, 3.212, 11.208], [9.335, 2.396, 9.089], [10.019, 9.148, 11.826], [8.883, 1.521, 15.052], [6.501, 2.225, 11.626], [2.699, 1.552, 11.613], [9.152, 6.365, 21.523], [2.485, 4.838, 17.559], [7.403, 9.118, 23.296], [5.655, 7.829, 22.917], [3.948, -0.268, 19.687], [2.157, 3.845, 21.333], [3.96, 7.713, 19.622], [3.907, 1.435, 23.355], [7.949, 2.585, 14.385], [5.944, 2.294, 17.682], [9.23, 0.203, 14.119], [9.159, 2.586, 22.921], [0.404, 0.001, 21.822], [5.661, 3.837, 21.336], [0.408, 1.435, 23.35], [3.95, 2.507, 19.309], [0.431, -0.251, 19.572], [7.376, 2.525, 19.662], [9.153, 7.83, 22.915], [9.155, 8.7, 19.293], [3.9, 9.119, 23.291], [7.404, 6.678, 23.343], [3.895, 1.676, 15.997], [2.338, -0.22, 17.724], [3.908, 5.007, 19.719], [7.409, 7.694, 19.298], [7.404, 5.246, 21.817], [7.487, 1.062, 18.241], [7.331, -0.276, 19.739], [0.426, 4.632, 19.56], [5.642, 8.871, 19.208], [1.698, 2.248, 17.94], [2.206, 8.882, 19.2], [3.902, 6.68, 23.343], [3.904, 3.875, 23.289], [2.279, 3.699, 19.194], [0.397, 0.648, 17.621], [0.4, 9.121, 23.287], [3.903, 5.248, 21.817], [7.315, 6.25, 17.692], [7.348, 5.036, 19.616], [7.409, 1.433, 23.358], [3.905, 0.001, 21.829], [0.406, 3.876, 23.284], [3.96, 6.348, 18.143], [5.658, 9.088, 21.338], [2.155, 6.368, 21.519], [5.659, 2.584, 22.923], [2.157, 1.116, 21.535], [5.62, -0.232, 17.666], [5.654, 6.362, 21.526], [0.373, 7.69, 19.314], [2.152, 9.091, 21.333], [9.157, 3.84, 21.333], [2.158, 2.587, 22.919], [5.658, 1.112, 21.542], [3.939, 1.049, 17.901], [7.822, 0.724, 16.11], [9.155, 1.116, 21.537], [7.406, -0.002, 21.83], [5.568, 4.942, 17.692], [9.391, 2.01, 18.32], [7.208, 8.66, 14.851], [2.154, 7.832, 22.912], [8.957, 4.921, 17.629], [5.697, 3.635, 19.237], [0.404, 5.25, 21.811], [7.409, 3.874, 23.291], [9.149, 9.091, 21.336], [9.023, 3.744, 19.238], [8.904, 9.17, 15.909], [0.405, 6.68, 23.339], [2.387, 7.513, 17.691], [8.965, 7.582, 17.267], [7.058, 5.831, 15.692], [1.274, 6.231, 15.423], [1.919, 3.14, 15.617], [8.068, 0.093, 12.002], [5.308, 1.817, 9.638], [5.47, -0.148, 15.245], [3.16, 3.142, 11.378], [9.649, 7.728, 14.547], [7.504, 6.771, 13.865], [8.982, 10.049, 17.832], [5.551, 7.502, 17.619], [10.304, 1.892, 15.795], [0.488, 6.242, 17.595], [0.966, 9.865, 13.814], [6.176, 3.566, 15.631]]}, "run_times": ["melt and quench of 2 cells with the learned potential PET-MAD, 64 runs (161 atoms): 1,931 to 5,747 s each on 4 vCPUs (AMD EPYC, Intel Xeon).", "r²SCAN relaxation in VASP, 128 runs (161 atoms): 1,063 to 5,224 s each on 16 vCPUs (AMD EPYC, Intel Xeon).", "HSE06 single point in VASP, 4 runs (161 atoms): 1,303 to 2,457 s each on 16 vCPUs (AMD EPYC, Intel Xeon)."]}